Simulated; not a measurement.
{"formula": "C10H10Br4MnN2", "space_group": "C2/c", "property": "infrared spectrum", "method": {"name": "r²SCAN+rVV10, from the harmonic vibrations at Γ and the Born charges, with those charges from Berry phases, and with the electronic permittivity in HSE06", "program": "dft", "known_error": "In our tests of r²SCAN on 200 measured infrared and Raman lines of 41 crystals, half of the frequencies were within 1.6% and nine in ten within 7%, soft ones worst, but no intensity was compared with a measurement; none of those tests was on a magnet."}, "notes": ["In our tests HSE06's electronic permittivity was 5% below the measured one in MnO, and 7 to 25% below PBEsol+U's in four oxides.", "By symmetry, the optical modes are 40Ag + 41Bg, seen in Raman spectra alone; and 39Au + 39Bu, seen in infrared spectra alone.", "Only a few kinds of bond are examined in naming a mode's motion, so it may also stretch others.", "The lines are at their harmonic, transverse frequencies. Stability away from Γ wasn't calculated. Intensities are areas, averaged over directions and for a mole of the formula as it's written. A relative one has the largest as 100, and is null where symmetry forbids the line. Brackets give the direction of the field that is absorbed. Only the main shares of the kinetic energy are given.", "Harmonic stretches of bonds to H lie several per cent above the real ones.", "The remaining notes are on the crystal's structure and ground state.", "Without a U, the gap in r²SCAN+rVV10 of a compound with moments on an open d shell can be several times too narrow.", "r²SCAN+rVV10 can choose the wrong magnetic order, or give one to a crystal that really has none."], "caution": "The crystal's structure or ground state is in some doubt; see the notes after the results.", "values": {"infrared_active_lines": 78, "strongest_line_cm-1": 3248, "its_intensity_km_per_mol": 3684, "total_intensity_km_per_mol": 7641, "highest_polar_longitudinal_frequency_cm-1": 3270, "lines": [{"frequency_cm-1": 42, "symmetry": "Bg", "relative_intensity": null, "raman_active": true, "kinetic_energy": "Br 71%, C 22%"}, {"frequency_cm-1": 48, "symmetry": "Ag", "relative_intensity": null, "raman_active": true, "kinetic_energy": "Br 51%, C 35%"}, {"frequency_cm-1": 51, "symmetry": "Bg", "relative_intensity": null, "raman_active": true, "kinetic_energy": "Br 64%, C 22%"}, {"frequency_cm-1": 52, "symmetry": "Bu (⊥ b)", "relative_intensity": 0, "raman_active": false, "kinetic_energy": "C 44%, Br 33%"}, {"frequency_cm-1": 57, "symmetry": "Au (∥ b)", "relative_intensity": 0, "raman_active": false, "kinetic_energy": "Br 99%"}, {"frequency_cm-1": 59, "symmetry": "Ag", "relative_intensity": null, "raman_active": true, "kinetic_energy": "Br 98%"}, {"frequency_cm-1": 62, "symmetry": "Bu (⊥ b)", "relative_intensity": 0, "raman_active": false, "kinetic_energy": "Br 83%"}, {"frequency_cm-1": 63, "symmetry": "Bg", "relative_intensity": null, "raman_active": true, "kinetic_energy": "Br 48%, C 28%"}, {"frequency_cm-1": 68, "symmetry": "Ag", "relative_intensity": null, "raman_active": true, "kinetic_energy": "C 39%, Br 33%, N 19%", "motion": "turns C₁₀H₁₀N₂ groups"}, {"frequency_cm-1": 74, "symmetry": "Bu (⊥ b)", "relative_intensity": 0, "raman_active": false, "kinetic_energy": "Br 67%, C 25%"}, {"frequency_cm-1": 76, "symmetry": "Bu (⊥ b)", "relative_intensity": 0, "raman_active": false, "kinetic_energy": "C 44%, Br 23%, N 21%", "motion": "turns C₁₀H₁₀N₂ groups"}, {"frequency_cm-1": 76, "symmetry": "Bg", "relative_intensity": null, "raman_active": true, "kinetic_energy": "Br 61%, Mn 23%"}, {"frequency_cm-1": 78, "symmetry": "Au (∥ b)", "relative_intensity": 0, "raman_active": false, "kinetic_energy": "Br 46%, C 32%"}, {"frequency_cm-1": 81, "symmetry": "Bg", "relative_intensity": null, "raman_active": true, "kinetic_energy": "Br 53%, C 25%"}, {"frequency_cm-1": 86, "symmetry": "Ag", "relative_intensity": null, "raman_active": true, "kinetic_energy": "Br 62%, Mn 21%"}, {"frequency_cm-1": 88, "symmetry": "Au (∥ b)", "relative_intensity": 0, "raman_active": false, "kinetic_energy": "Br 50%, C 30%"}, {"frequency_cm-1": 91, "symmetry": "Bu (⊥ b)", "relative_intensity": 1, "raman_active": false, "kinetic_energy": "Br 67%, C 16%"}, {"frequency_cm-1": 93, "symmetry": "Ag", "relative_intensity": null, "raman_active": true, "kinetic_energy": "Br 57%, C 26%"}, {"frequency_cm-1": 93, "symmetry": "Au (∥ b)", "relative_intensity": 0, "raman_active": false, "kinetic_energy": "Br 66%, C 25%"}, {"frequency_cm-1": 94, "symmetry": "Bg", "relative_intensity": null, "raman_active": true, "kinetic_energy": "C 50%, Br 33%"}, {"frequency_cm-1": 96, "symmetry": "Bu (⊥ b)", "relative_intensity": 0, "raman_active": false, "kinetic_energy": "Br 60%, C 26%"}, {"frequency_cm-1": 101, "symmetry": "Ag", "relative_intensity": null, "raman_active": true, "kinetic_energy": "Br 64%, C 21%"}, {"frequency_cm-1": 106, "symmetry": "Bg", "relative_intensity": null, "raman_active": true, "kinetic_energy": "Br 67%, C 23%"}, {"frequency_cm-1": 107, "symmetry": "Au (∥ b)", "relative_intensity": 1, "raman_active": false, "kinetic_energy": "Br 60%, C 27%"}, {"frequency_cm-1": 108, "symmetry": "Ag", "relative_intensity": null, "raman_active": true, "kinetic_energy": "Br 93%"}, {"frequency_cm-1": 108, "symmetry": "Bu (⊥ b)", "relative_intensity": 1, "raman_active": false, "kinetic_energy": "Br 49%, C 39%"}, {"frequency_cm-1": 109, "symmetry": "Bg", "relative_intensity": null, "raman_active": true, "kinetic_energy": "Br 46%, C 27%, Mn 22%"}, {"frequency_cm-1": 110, "symmetry": "Au (∥ b)", "relative_intensity": 0, "raman_active": false, "kinetic_energy": "Br 89%"}, {"frequency_cm-1": 112, "symmetry": "Bg", "relative_intensity": null, "raman_active": true, "kinetic_energy": "Br 68%"}, {"frequency_cm-1": 120, "symmetry": "Bu (⊥ b)", "relative_intensity": 1, "raman_active": false, "kinetic_energy": "C 47%, Br 35%"}, {"frequency_cm-1": 129, "symmetry": "Ag", "relative_intensity": null, "raman_active": true, "kinetic_energy": "C 68%, Br 15%", "motion": "bends C₁₀H₁₀N₂ groups"}, {"frequency_cm-1": 139, "symmetry": "Bu (⊥ b)", "relative_intensity": 3, "raman_active": false, "kinetic_energy": "Mn 54%, Br 39%", "motion": "stretches Mn–Br"}, {"frequency_cm-1": 141, "symmetry": "Ag", "relative_intensity": null, "raman_active": true, "kinetic_energy": "Br 87%"}, {"frequency_cm-1": 143, "symmetry": "Au (∥ b)", "relative_intensity": 0, "raman_active": false, "kinetic_energy": "Br 97%"}, {"frequency_cm-1": 146, "symmetry": "Bg", "relative_intensity": null, "raman_active": true, "kinetic_energy": "C 78%"}, {"frequency_cm-1": 150, "symmetry": "Bg", "relative_intensity": null, "raman_active": true, "kinetic_energy": "Br 46%, Mn 44%", "motion": "stretches Mn–Br"}, {"frequency_cm-1": 153, "symmetry": "Bu (⊥ b)", "relative_intensity": 2, "raman_active": false, "kinetic_energy": "C 49%, N 31%", "motion": "bends C₁₀H₁₀N₂ groups"}, {"frequency_cm-1": 160, "symmetry": "Au (∥ b)", "relative_intensity": 5, "raman_active": false, "kinetic_energy": "Mn 68%, Br 28%", "motion": "stretches Mn–Br"}, {"frequency_cm-1": 163, "symmetry": "Au (∥ b)", "relative_intensity": 0, "raman_active": false, "kinetic_energy": "C 64%, N 21%", "motion": "turns C₁₀H₁₀N₂ groups"}, {"frequency_cm-1": 166, "symmetry": "Bg", "relative_intensity": null, "raman_active": true, "kinetic_energy": "Mn 28%, Br 26%, N 21%", "motion": "stretches Mn–Br"}, {"frequency_cm-1": 169, "symmetry": "Ag", "relative_intensity": null, "raman_active": true, "kinetic_energy": "Mn 58%, Br 36%", "motion": "stretches Mn–Br"}, {"frequency_cm-1": 174, "symmetry": "Bu (⊥ b)", "relative_intensity": 4, "raman_active": false, "kinetic_energy": "Mn 80%, Br 19%", "motion": "stretches Mn–Br"}, {"frequency_cm-1": 177, "symmetry": "Bg", "relative_intensity": null, "raman_active": true, "kinetic_energy": "Mn 41%, N 22%, C 21%", "motion": "stretches Mn–Br"}, {"frequency_cm-1": 189, "symmetry": "Ag", "relative_intensity": null, "raman_active": true, "kinetic_energy": "C 64%, H 17%", "motion": "bends C₁₀H₁₀N₂ groups"}, {"frequency_cm-1": 190, "symmetry": "Au (∥ b)", "relative_intensity": 0, "raman_active": false, "kinetic_energy": "C 66%, H 17%", "motion": "bends C₁₀H₁₀N₂ groups"}, {"frequency_cm-1": 270, "symmetry": "Ag", "relative_intensity": null, "raman_active": true, "kinetic_energy": "C 61%, N 24%, H 15%", "motion": "bends C₁₀H₁₀N₂ groups"}, {"frequency_cm-1": 273, "symmetry": "Au (∥ b)", "relative_intensity": 0, "raman_active": false, "kinetic_energy": "C 63%, N 22%", "motion": "bends C₁₀H₁₀N₂ groups"}, {"frequency_cm-1": 334, "symmetry": "Au (∥ b)", "relative_intensity": 0, "raman_active": false, "kinetic_energy": "C 62%, N 30%", "motion": "bends C₁₀H₁₀N₂ groups"}, {"frequency_cm-1": 335, "symmetry": "Ag", "relative_intensity": null, "raman_active": true, "kinetic_energy": "C 62%, N 30%", "motion": "bends C₁₀H₁₀N₂ groups"}, {"frequency_cm-1": 403, "symmetry": "Bg", "relative_intensity": null, "raman_active": true, "kinetic_energy": "C 70%, H 18%", "motion": "bends C₁₀H₁₀N₂ groups"}, {"frequency_cm-1": 405, "symmetry": "Bu (⊥ b)", "relative_intensity": 0, "raman_active": false, "kinetic_energy": "C 71%, H 17%", "motion": "bends C₁₀H₁₀N₂ groups"}, {"frequency_cm-1": 412, "symmetry": "Bu (⊥ b)", "relative_intensity": 0, "raman_active": false, "kinetic_energy": "C 71%, H 29%", "motion": "bends C₁₀H₁₀N₂ groups"}, {"frequency_cm-1": 414, "symmetry": "Au (∥ b)", "relative_intensity": 0, "raman_active": false, "kinetic_energy": "C 70%, H 29%", "motion": "bends C₁₀H₁₀N₂ groups"}, {"frequency_cm-1": 415, "symmetry": "Ag", "relative_intensity": null, "raman_active": true, "kinetic_energy": "C 70%, H 29%", "motion": "bends C₁₀H₁₀N₂ groups"}, {"frequency_cm-1": 416, "symmetry": "Bg", "relative_intensity": null, "raman_active": true, "kinetic_energy": "C 71%, H 29%", "motion": "bends C₁₀H₁₀N₂ groups"}, {"frequency_cm-1": 481, "symmetry": "Bg", "relative_intensity": null, "raman_active": true, "kinetic_energy": "C 70%, H 18%", "motion": "bends C₁₀H₁₀N₂ groups"}, {"frequency_cm-1": 483, "symmetry": "Bu (⊥ b)", "relative_intensity": 0, "raman_active": false, "kinetic_energy": "C 69%, H 18%", "motion": "bends C₁₀H₁₀N₂ groups"}, {"frequency_cm-1": 566, "symmetry": "Au (∥ b)", "relative_intensity": 0, "raman_active": false, "kinetic_energy": "C 54%, H 28%, N 18%", "motion": "bends C₁₀H₁₀N₂ groups"}, {"frequency_cm-1": 569, "symmetry": "Ag", "relative_intensity": null, "raman_active": true, "kinetic_energy": "C 53%, H 28%, N 19%", "motion": "bends C₁₀H₁₀N₂ groups"}, {"frequency_cm-1": 624, "symmetry": "Bg", "relative_intensity": null, "raman_active": true, "kinetic_energy": "C 66%, N 27%", "motion": "bends C₁₀H₁₀N₂ groups"}, {"frequency_cm-1": 624, "symmetry": "Bu (⊥ b)", "relative_intensity": 0, "raman_active": false, "kinetic_energy": "C 66%, N 27%", "motion": "bends C₁₀H₁₀N₂ groups"}, {"frequency_cm-1": 649, "symmetry": "Bu (⊥ b)", "relative_intensity": 0, "raman_active": false, "kinetic_energy": "C 88%", "motion": "bends C₁₀H₁₀N₂ groups"}, {"frequency_cm-1": 649, "symmetry": "Bg", "relative_intensity": null, "raman_active": true, "kinetic_energy": "C 88%", "motion": "bends C₁₀H₁₀N₂ groups"}, {"frequency_cm-1": 663, "symmetry": "Ag", "relative_intensity": null, "raman_active": true, "kinetic_energy": "C 88%", "motion": "bends C₁₀H₁₀N₂ groups"}, {"frequency_cm-1": 663, "symmetry": "Au (∥ b)", "relative_intensity": 0, "raman_active": false, "kinetic_energy": "C 88%", "motion": "bends C₁₀H₁₀N₂ groups"}, {"frequency_cm-1": 729, "symmetry": "Bu (⊥ b)", "relative_intensity": 0, "raman_active": false, "kinetic_energy": "C 66%, N 17%, H 17%", "motion": "bends C₁₀H₁₀N₂ groups"}, {"frequency_cm-1": 730, "symmetry": "Bg", "relative_intensity": null, "raman_active": true, "kinetic_energy": "C 68%, N 16%, H 16%", "motion": "bends C₁₀H₁₀N₂ groups"}, {"frequency_cm-1": 747, "symmetry": "Au (∥ b)", "relative_intensity": 0, "raman_active": false, "kinetic_energy": "C 53%, H 37%", "motion": "bends C₁₀H₁₀N₂ groups"}, {"frequency_cm-1": 751, "symmetry": "Ag", "relative_intensity": null, "raman_active": true, "kinetic_energy": "C 54%, H 36%", "motion": "bends C₁₀H₁₀N₂ groups"}, {"frequency_cm-1": 776, "symmetry": "Ag", "relative_intensity": null, "raman_active": true, "kinetic_energy": "C 72%, N 15%"}, {"frequency_cm-1": 776, "symmetry": "Au (∥ b)", "relative_intensity": 0, "raman_active": false, "kinetic_energy": "C 72%, N 15%"}, {"frequency_cm-1": 793, "symmetry": "Bu (⊥ b)", "relative_intensity": 12, "raman_active": false, "kinetic_energy": "H 85%, C 15%", "motion": "bends C₁₀H₁₀N₂ groups"}, {"frequency_cm-1": 806, "symmetry": "Bg", "relative_intensity": null, "raman_active": true, "kinetic_energy": "H 87%", "motion": "bends C₁₀H₁₀N₂ groups"}, {"frequency_cm-1": 835, "symmetry": "Ag", "relative_intensity": null, "raman_active": true, "kinetic_energy": "H 64%, C 33%", "motion": "bends C₁₀H₁₀N₂ groups"}, {"frequency_cm-1": 841, "symmetry": "Au (∥ b)", "relative_intensity": 0, "raman_active": false, "kinetic_energy": "H 63%, C 34%", "motion": "bends C₁₀H₁₀N₂ groups"}, {"frequency_cm-1": 876, "symmetry": "Ag", "relative_intensity": null, "raman_active": true, "kinetic_energy": "H 80%, C 20%", "motion": "bends C₁₀H₁₀N₂ groups"}, {"frequency_cm-1": 882, "symmetry": "Bu (⊥ b)", "relative_intensity": 0, "raman_active": false, "kinetic_energy": "H 80%, C 20%", "motion": "bends C₁₀H₁₀N₂ groups"}, {"frequency_cm-1": 883, "symmetry": "Au (∥ b)", "relative_intensity": 0, "raman_active": false, "kinetic_energy": "H 79%, C 21%", "motion": "bends C₁₀H₁₀N₂ groups"}, {"frequency_cm-1": 885, "symmetry": "Bg", "relative_intensity": null, "raman_active": true, "kinetic_energy": "H 79%, C 20%", "motion": "bends C₁₀H₁₀N₂ groups"}, {"frequency_cm-1": 941, "symmetry": "Bu (⊥ b)", "relative_intensity": 0, "raman_active": false, "kinetic_energy": "H 77%, C 17%", "motion": "bends C₁₀H₁₀N₂ groups"}, {"frequency_cm-1": 943, "symmetry": "Bg", "relative_intensity": null, "raman_active": true, "kinetic_energy": "H 78%", "motion": "bends C₁₀H₁₀N₂ groups"}, {"frequency_cm-1": 952, "symmetry": "Ag", "relative_intensity": null, "raman_active": true, "kinetic_energy": "H 66%, C 29%", "motion": "bends C₁₀H₁₀N₂ groups"}, {"frequency_cm-1": 953, "symmetry": "Au (∥ b)", "relative_intensity": 0, "raman_active": false, "kinetic_energy": "H 68%, C 27%", "motion": "bends C₁₀H₁₀N₂ groups"}, {"frequency_cm-1": 999, "symmetry": "Ag", "relative_intensity": null, "raman_active": true, "kinetic_energy": "H 69%, C 29%", "motion": "bends C₁₀H₁₀N₂ groups"}, {"frequency_cm-1": 1002, "symmetry": "Au (∥ b)", "relative_intensity": 0, "raman_active": false, "kinetic_energy": "H 70%, C 29%", "motion": "bends C₁₀H₁₀N₂ groups"}, {"frequency_cm-1": 1003, "symmetry": "Bu (⊥ b)", "relative_intensity": 0, "raman_active": false, "kinetic_energy": "H 71%, C 28%", "motion": "bends C₁₀H₁₀N₂ groups"}, {"frequency_cm-1": 1004, "symmetry": "Bg", "relative_intensity": null, "raman_active": true, "kinetic_energy": "H 70%, C 29%", "motion": "bends C₁₀H₁₀N₂ groups"}, {"frequency_cm-1": 1017, "symmetry": "Bg", "relative_intensity": null, "raman_active": true, "kinetic_energy": "H 46%, C 38%, N 16%", "motion": "bends C₁₀H₁₀N₂ groups"}, {"frequency_cm-1": 1017, "symmetry": "Au (∥ b)", "relative_intensity": 0, "raman_active": false, "kinetic_energy": "H 77%, C 19%", "motion": "bends C₁₀H₁₀N₂ groups"}, {"frequency_cm-1": 1021, "symmetry": "Bu (⊥ b)", "relative_intensity": 0, "raman_active": false, "kinetic_energy": "C 54%, N 25%, H 20%"}, {"frequency_cm-1": 1024, "symmetry": "Ag", "relative_intensity": null, "raman_active": true, "kinetic_energy": "H 73%, C 21%", "motion": "bends C₁₀H₁₀N₂ groups"}, {"frequency_cm-1": 1027, "symmetry": "Bg", "relative_intensity": null, "raman_active": true, "kinetic_energy": "H 45%, C 38%, N 17%", "motion": "bends C₁₀H₁₀N₂ groups"}, {"frequency_cm-1": 1030, "symmetry": "Bu (⊥ b)", "relative_intensity": 0, "raman_active": false, "kinetic_energy": "H 71%, C 22%", "motion": "bends C₁₀H₁₀N₂ groups"}, {"frequency_cm-1": 1030, "symmetry": "Au (∥ b)", "relative_intensity": 0, "raman_active": false, "kinetic_energy": "C 56%, N 29%"}, {"frequency_cm-1": 1033, "symmetry": "Ag", "relative_intensity": null, "raman_active": true, "kinetic_energy": "C 53%, N 27%, H 20%"}, {"frequency_cm-1": 1054, "symmetry": "Bg", "relative_intensity": null, "raman_active": true, "kinetic_energy": "C 85%", "motion": "bends C₁₀H₁₀N₂ groups"}, {"frequency_cm-1": 1056, "symmetry": "Bu (⊥ b)", "relative_intensity": 0, "raman_active": false, "kinetic_energy": "C 81%, H 15%", "motion": "bends C₁₀H₁₀N₂ groups"}, {"frequency_cm-1": 1069, "symmetry": "Bg", "relative_intensity": null, "raman_active": true, "kinetic_energy": "H 54%, C 40%", "motion": "bends C₁₀H₁₀N₂ groups"}, {"frequency_cm-1": 1071, "symmetry": "Bu (⊥ b)", "relative_intensity": 1, "raman_active": false, "kinetic_energy": "H 51%, C 43%", "motion": "bends C₁₀H₁₀N₂ groups"}, {"frequency_cm-1": 1085, "symmetry": "Ag", "relative_intensity": null, "raman_active": true, "kinetic_energy": "C 53%, H 41%"}, {"frequency_cm-1": 1086, "symmetry": "Au (∥ b)", "relative_intensity": 0, "raman_active": false, "kinetic_energy": "C 54%, H 41%"}, {"frequency_cm-1": 1107, "symmetry": "Bu (⊥ b)", "relative_intensity": 0, "raman_active": false, "kinetic_energy": "H 68%, C 26%", "motion": "bends C₁₀H₁₀N₂ groups"}, {"frequency_cm-1": 1108, "symmetry": "Bg", "relative_intensity": null, "raman_active": true, "kinetic_energy": "H 68%, C 26%", "motion": "bends C₁₀H₁₀N₂ groups"}, {"frequency_cm-1": 1121, "symmetry": "Ag", "relative_intensity": null, "raman_active": true, "kinetic_energy": "H 54%, C 39%", "motion": "bends C₁₀H₁₀N₂ groups"}, {"frequency_cm-1": 1122, "symmetry": "Au (∥ b)", "relative_intensity": 3, "raman_active": false, "kinetic_energy": "H 54%, C 40%"}, {"frequency_cm-1": 1202, "symmetry": "Bg", "relative_intensity": null, "raman_active": true, "kinetic_energy": "H 84%, C 15%", "motion": "bends C₁₀H₁₀N₂ groups"}, {"frequency_cm-1": 1205, "symmetry": "Bu (⊥ b)", "relative_intensity": 5, "raman_active": false, "kinetic_energy": "H 84%, C 15%", "motion": "bends C₁₀H₁₀N₂ groups"}, {"frequency_cm-1": 1218, "symmetry": "Ag", "relative_intensity": null, "raman_active": true, "kinetic_energy": "H 84%, C 15%", "motion": "bends C₁₀H₁₀N₂ groups"}, {"frequency_cm-1": 1220, "symmetry": "Au (∥ b)", "relative_intensity": 0, "raman_active": false, "kinetic_energy": "H 84%, C 15%", "motion": "bends C₁₀H₁₀N₂ groups"}, {"frequency_cm-1": 1229, "symmetry": "Bg", "relative_intensity": null, "raman_active": true, "kinetic_energy": "H 86%", "motion": "bends C₁₀H₁₀N₂ groups"}, {"frequency_cm-1": 1232, "symmetry": "Bu (⊥ b)", "relative_intensity": 0, "raman_active": false, "kinetic_energy": "H 86%", "motion": "bends C₁₀H₁₀N₂ groups"}, {"frequency_cm-1": 1240, "symmetry": "Au (∥ b)", "relative_intensity": 3, "raman_active": false, "kinetic_energy": "H 85%", "motion": "bends C₁₀H₁₀N₂ groups"}, {"frequency_cm-1": 1244, "symmetry": "Ag", "relative_intensity": null, "raman_active": true, "kinetic_energy": "H 86%", "motion": "bends C₁₀H₁₀N₂ groups"}, {"frequency_cm-1": 1306, "symmetry": "Au (∥ b)", "relative_intensity": 0, "raman_active": false, "kinetic_energy": "C 76%, H 24%", "motion": "stretches C–C"}, {"frequency_cm-1": 1308, "symmetry": "Ag", "relative_intensity": null, "raman_active": true, "kinetic_energy": "C 76%, H 24%", "motion": "stretches C–C"}, {"frequency_cm-1": 1316, "symmetry": "Ag", "relative_intensity": null, "raman_active": true, "kinetic_energy": "H 56%, C 44%", "motion": "bends C₁₀H₁₀N₂ groups"}, {"frequency_cm-1": 1316, "symmetry": "Au (∥ b)", "relative_intensity": 0, "raman_active": false, "kinetic_energy": "H 58%, C 42%", "motion": "bends C₁₀H₁₀N₂ groups"}, {"frequency_cm-1": 1341, "symmetry": "Bg", "relative_intensity": null, "raman_active": true, "kinetic_energy": "H 61%, C 38%", "motion": "bends C₁₀H₁₀N₂ groups"}, {"frequency_cm-1": 1341, "symmetry": "Bu (⊥ b)", "relative_intensity": 0, "raman_active": false, "kinetic_energy": "H 61%, C 38%", "motion": "bends C₁₀H₁₀N₂ groups"}, {"frequency_cm-1": 1368, "symmetry": "Bu (⊥ b)", "relative_intensity": 0, "raman_active": false, "kinetic_energy": "C 67%, H 17%, N 16%"}, {"frequency_cm-1": 1372, "symmetry": "Bg", "relative_intensity": null, "raman_active": true, "kinetic_energy": "C 66%, N 18%, H 16%"}, {"frequency_cm-1": 1389, "symmetry": "Ag", "relative_intensity": null, "raman_active": true, "kinetic_energy": "C 56%, H 27%, N 17%"}, {"frequency_cm-1": 1393, "symmetry": "Au (∥ b)", "relative_intensity": 2, "raman_active": false, "kinetic_energy": "C 57%, H 27%, N 17%"}, {"frequency_cm-1": 1483, "symmetry": "Au (∥ b)", "relative_intensity": 11, "raman_active": false, "kinetic_energy": "C 62%, H 38%"}, {"frequency_cm-1": 1483, "symmetry": "Ag", "relative_intensity": null, "raman_active": true, "kinetic_energy": "C 61%, H 38%"}, {"frequency_cm-1": 1504, "symmetry": "Bu (⊥ b)", "relative_intensity": 6, "raman_active": false, "kinetic_energy": "C 53%, H 42%"}, {"frequency_cm-1": 1505, "symmetry": "Bg", "relative_intensity": null, "raman_active": true, "kinetic_energy": "C 53%, H 42%"}, {"frequency_cm-1": 1530, "symmetry": "Bu (⊥ b)", "relative_intensity": 0, "raman_active": false, "kinetic_energy": "C 60%, H 35%", "motion": "stretches C–C"}, {"frequency_cm-1": 1531, "symmetry": "Bg", "relative_intensity": null, "raman_active": true, "kinetic_energy": "C 61%, H 34%", "motion": "stretches C–C"}, {"frequency_cm-1": 1538, "symmetry": "Ag", "relative_intensity": null, "raman_active": true, "kinetic_energy": "C 60%, H 35%"}, {"frequency_cm-1": 1539, "symmetry": "Au (∥ b)", "relative_intensity": 0, "raman_active": false, "kinetic_energy": "C 60%, H 35%"}, {"frequency_cm-1": 1608, "symmetry": "Au (∥ b)", "relative_intensity": 13, "raman_active": false, "kinetic_energy": "C 46%, N 32%, H 22%"}, {"frequency_cm-1": 1608, "symmetry": "Ag", "relative_intensity": null, "raman_active": true, "kinetic_energy": "C 47%, N 32%, H 22%"}, {"frequency_cm-1": 1617, "symmetry": "Bu (⊥ b)", "relative_intensity": 0, "raman_active": false, "kinetic_energy": "C 58%, N 28%"}, {"frequency_cm-1": 1618, "symmetry": "Bg", "relative_intensity": null, "raman_active": true, "kinetic_energy": "C 58%, N 27%"}, {"frequency_cm-1": 1659, "symmetry": "Au (∥ b)", "relative_intensity": 0, "raman_active": false, "kinetic_energy": "C 84%", "motion": "stretches C–C antisymmetrically"}, {"frequency_cm-1": 1659, "symmetry": "Ag", "relative_intensity": null, "raman_active": true, "kinetic_energy": "C 84%", "motion": "stretches C–C antisymmetrically"}, {"frequency_cm-1": 1659, "symmetry": "Bg", "relative_intensity": null, "raman_active": true, "kinetic_energy": "C 85%", "motion": "stretches C–C antisymmetrically"}, {"frequency_cm-1": 1660, "symmetry": "Bu (⊥ b)", "relative_intensity": 5, "raman_active": false, "kinetic_energy": "C 84%", "motion": "stretches C–C antisymmetrically"}, {"frequency_cm-1": 3167, "symmetry": "Bu (⊥ b)", "relative_intensity": 0, "raman_active": false, "kinetic_energy": "H 92%", "motion": "stretches C–H"}, {"frequency_cm-1": 3167, "symmetry": "Bg", "relative_intensity": null, "raman_active": true, "kinetic_energy": "H 92%", "motion": "stretches C–H"}, {"frequency_cm-1": 3177, "symmetry": "Ag", "relative_intensity": null, "raman_active": true, "kinetic_energy": "H 92%", "motion": "stretches C–H"}, {"frequency_cm-1": 3177, "symmetry": "Au (∥ b)", "relative_intensity": 1, "raman_active": false, "kinetic_energy": "H 92%", "motion": "stretches C–H"}, {"frequency_cm-1": 3185, "symmetry": "Bg", "relative_intensity": null, "raman_active": true, "kinetic_energy": "H 91%", "motion": "stretches C–H"}, {"frequency_cm-1": 3185, "symmetry": "Bu (⊥ b)", "relative_intensity": 3, "raman_active": false, "kinetic_energy": "H 91%", "motion": "stretches C–H"}, {"frequency_cm-1": 3185, "symmetry": "Au (∥ b)", "relative_intensity": 3, "raman_active": false, "kinetic_energy": "H 91%", "motion": "stretches C–H"}, {"frequency_cm-1": 3186, "symmetry": "Ag", "relative_intensity": null, "raman_active": true, "kinetic_energy": "H 91%", "motion": "stretches C–H"}, {"frequency_cm-1": 3202, "symmetry": "Bu (⊥ b)", "relative_intensity": 0, "raman_active": false, "kinetic_energy": "H 92%", "motion": "stretches C–H"}, {"frequency_cm-1": 3202, "symmetry": "Bg", "relative_intensity": null, "raman_active": true, "kinetic_energy": "H 91%", "motion": "stretches C–H"}, {"frequency_cm-1": 3209, "symmetry": "Au (∥ b)", "relative_intensity": 0, "raman_active": false, "kinetic_energy": "H 92%", "motion": "stretches C–H"}, {"frequency_cm-1": 3209, "symmetry": "Ag", "relative_intensity": null, "raman_active": true, "kinetic_energy": "H 92%", "motion": "stretches C–H"}, {"frequency_cm-1": 3212, "symmetry": "Bu (⊥ b)", "relative_intensity": 3, "raman_active": false, "kinetic_energy": "H 91%", "motion": "stretches C–H"}, {"frequency_cm-1": 3212, "symmetry": "Bg", "relative_intensity": null, "raman_active": true, "kinetic_energy": "H 91%", "motion": "stretches C–H"}, {"frequency_cm-1": 3213, "symmetry": "Au (∥ b)", "relative_intensity": 3, "raman_active": false, "kinetic_energy": "H 91%", "motion": "stretches C–H"}, {"frequency_cm-1": 3214, "symmetry": "Ag", "relative_intensity": null, "raman_active": true, "kinetic_energy": "H 91%", "motion": "stretches C–H"}, {"frequency_cm-1": 3246, "symmetry": "Bg", "relative_intensity": null, "raman_active": true, "kinetic_energy": "H 93%", "motion": "stretches N–H"}, {"frequency_cm-1": 3248, "symmetry": "Bu (⊥ b)", "relative_intensity": 100, "raman_active": false, "kinetic_energy": "H 93%", "motion": "stretches N–H"}, {"frequency_cm-1": 3249, "symmetry": "Au (∥ b)", "relative_intensity": 1, "raman_active": false, "kinetic_energy": "H 92%", "motion": "stretches N–H"}, {"frequency_cm-1": 3251, "symmetry": "Ag", "relative_intensity": null, "raman_active": true, "kinetic_energy": "H 93%", "motion": "stretches N–H"}]}, "structure": {"cell": {"a": 15.831, "b": 13.103, "c": 7.006, "beta": 114.24}, "sites": [["N", "8f", 0.2242, 0.0831, 0.1352], ["H", "8f", 0.0481, 0.2415, 0.905], ["H", "8f", 0.0738, 0.0832, 0.3197], ["H", "8f", 0.2096, 0.2367, 0.1784], ["H", "8f", 0.2089, 0.4147, 0.7512], ["H", "8f", 0.2348, 0.0717, 0.5927], ["Mn", "4e", 0, 0.417, 0.25], ["C", "8f", 0.0472, 0.0798, 0.8332], ["C", "8f", 0.0861, 0.1705, 0.9368], ["C", "8f", 0.1, 0.0098, 0.3909], ["C", "8f", 0.1754, 0.17, 0.0894], ["C", "8f", 0.1892, 0.0061, 0.5421], ["Br", "8f", 0.1036, 0.4363, 0.0236], ["Br", "8f", 0.114, 0.2777, 0.4915]], "relaxed_in": "r²SCAN+rVV10", "starting_structure": "a measured one from the Crystallography Open Database"}, "ground_state": {"method": "r²SCAN+rVV10", "program": "dft", "energy_above_hull_meV_per_atom": 178, "magnetic_order": "antiferromagnetic", "kind_of_order_is_decided_in_this_method": false}, "notes_on_the_results": {"notes": ["The Born charges, as means over directions and each element's atoms, are −0.50 for N, 0.35 for H, 2.46 for Mn, 0.04 for C and −1.33 for Br. A line's dipole needn't follow from the mean Born charges, since their principal values run from −1.33 to −0.04 for N, from 0.07 to 1.37 for H, from −1.06 to 0.74 for C and from −1.65 to −0.96 for Br.", "The remaining notes are on the crystal's structure and ground state.", "The magnetic order is undecided, since the lowest states are too close to rank with confidence.", "The gap depends on the order: in r²SCAN+rVV10 and on the same k-points, another state, with a net moment of 5.0 μB per formula unit, has a gap that is 0.08 eV narrower."]}, "run_times": {"this_property": ["r²SCAN+rVV10 finite-difference Γ-point phonons with their ground state, 2 runs (54 atoms, spin-polarised): 2.1 h (147 k-points) and 2.2 h (36 k-points) on 16 vCPUs.", "r²SCAN+rVV10 single point with Berry-phase polarisation, 82 runs (54 atoms, 96 k-points, spin-polarised): 44 s to 4.5 min each on 16 vCPUs, summing to 2.9 h.", "HSE06 single point (54 atoms, 18 k-points, spin-polarised): 4.0 min on 16 vCPUs (Intel Xeon).", "HSE06 DFPT permittivity and Born charges with their ground state (54 atoms, 18 k-points, further k-points of its own for the field's response, spin-polarised): 38 min on 32 vCPUs (Intel Xeon).", "Together these used 136 vCPU-hours."]}}